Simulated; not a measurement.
{"formula": "C9H9F3N2O3S", "space_group": "P2_1", "property": "band gap", "method": {"name": "HSE06, without phonons or spin–orbit coupling, but for the values that name the coupling", "program": "dft", "known_error": "In our tests on crystals of molecules or rare-gas atoms, HSE06's gap was 2 to 4.6 eV narrower than our G₀W₀'s and 3.8 narrower than one measured band gap, though 0.3 above one edge of absorption."}, "notes": ["HSE06's band edges were sought on its k-mesh, at points where the ground state's bands lie at or near their edges, and where its own levels pointed to a narrower gap. So a place that symmetry doesn't fix is usually taken from those bands, and is only rough.", "Coordinates of k are in the reciprocal axes of the conventional cell."], "structure": {"cell": {"a": 6.76, "b": 9.688, "c": 8.101, "beta": 99.53}, "sites": [["C", "2a", 0.0391, 0, 0.1071], ["C", "2a", 0.1698, 0.4901, 0.8457], ["C", "2a", 0.1687, 0.4786, 0.6569], ["C", "2a", 0.2464, 0.6274, 0.1085], ["C", "2a", 0.2889, 0.6109, 0.9289], ["C", "2a", 0.3147, 0.4003, 0.2478], ["C", "2a", 0.3695, 0.8587, 0.5672], ["C", "2a", 0.438, 0.3146, 0.3471], ["C", "2a", 0.4425, 0.085, 0.7028], ["H", "2a", 0.0982, 0.8984, 0.0853], ["H", "2a", 0.1198, 0.6545, 0.5321], ["H", "2a", 0.1425, 0.0536, 0.203], ["H", "2a", 0.1154, 0.3757, 0.6173], ["H", "2a", 0.1669, 0.3686, 0.1866], ["H", "2a", 0.1848, 0.0293, 0.5455], ["H", "2a", 0.2462, 0.3973, 0.9015], ["H", "2a", 0.2878, 0.7306, 0.1548], ["H", "2a", 0.3225, 0.4885, 0.6324], ["O", "2a", 0.0409, 0.5765, 0.5625], ["O", "2a", 0.2516, 0.787, 0.47], ["O", "2a", 0.3899, 0.2026, 0.7258], ["N", "2a", 0.324, 0.9923, 0.6028], ["N", "2a", 0.3709, 0.5332, 0.2231], ["S", "2a", 0.0199, 0.102, 0.9124], ["F", "2a", 0.2347, 0.7329, 0.8466], ["F", "2a", 0.3855, 0.1837, 0.3679], ["F", "2a", 0.4891, 0.5951, 0.9269]], "relaxed_in": "r²SCAN+rVV10", "starting_structure": "a measured one from the Crystallography Open Database"}, "values": {"band_gap_eV": 4.56, "gap_type": "indirect, but nearly direct", "valence_top_at": "near k = (0.39, 0, 0.39)", "conduction_bottom_at": "zone-boundary point k = (0.5, 0, 0)", "least_direct_gap_eV": 4.57, "least_direct_gap_at": "zone-boundary point k = (0.5, 0, 0)", "band_gap_with_spin_orbit_eV": 4.56}, "ground_state": {"method": "r²SCAN+rVV10", "program": "dft", "energy_above_hull_meV_per_atom": 269, "band_gap_eV": 3.61, "magnetic_order": "none"}, "notes_on_the_results": {"notes": ["Spin–orbit coupling doesn't change the gap in r²SCAN on this structure, and so is taken not to change HSE06's.", "The remaining notes are on the crystal's structure and ground state.", "Its volume ends 5% smaller than in the measured structure from which it began. The calculation leaves out thermal and zero-point expansion."]}, "run_times": {"this_property": ["HSE06 single point with band energies (54 atoms, 12 k-points, bands at 7 k-points): 66 s on 16 vCPUs (Intel Xeon).", "r²SCAN single point, 2 runs (54 atoms): 9 s (20 k-points) and 15 s (80 k-points) on 16 vCPUs.", "r²SCAN single point with band energies, 3 runs (54 atoms, 20 k-points): from 21 s (bands at 40 k-points) to 44 s (bands at 70 k-points) on 16 vCPUs (Intel Xeon), summing to 90 s.", "r²SCAN+SOC single point with band energies (54 atoms, 20 k-points, with a search for the band edges over many further k-points): 5.2 min on 16 vCPUs (Intel Xeon).", "Together these used 2.2 vCPU-hours.", "Of these, the runs added for a study of the band edges with spin–orbit coupling (methods run: r²SCAN, r²SCAN+SOC) used 1.9 vCPU-hours.", "A calculation may also rest on runs that weren't added for it."]}}